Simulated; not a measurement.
{"material": "amorphous SiO₂/largely crystalline HfO₂ with an oxide layer of Tl, at 10.9×10¹⁴ cations/cm²", "family": "thinner and thicker dipole layers between amorphous silica and largely crystalline hafnia", "design": {"dopant": "Tl", "codopant": null, "share": 50, "cations": 12}, "added_cations_1e14_per_cm2": {"Tl": 10.88}, "method": "Learned potentials made this structure. NEP89 quenched the two films, and PET-MAD relaxed them, and then, with every mass set to 25 u, melted the middle of the stack at 5000 K, held it at 3200 K for 4.5 ps, cooled it to 1400 K in 9 ps and then to 100 K, and relaxed it. r²SCAN at 500 eV (PAW, Γ point, dipole correction) then relaxed it for up to 12 steps, towards 0.12 eV/Å. Atoms tagged 0 stayed where the potentials put them, and those tagged 2 moved as one body. The undoped stacks' and crystalline oxides' values were calculated beforehand in the DFT code, with the same PAW files. A threshold shift is the vacuum step of a blank, which is the same stack with a layer of HfO₂, less this stack's. The blank's layer has as many cations as this one. What HSE06 adds to the blank is taken from a blank with eight. No cell was tested for whether bonds still join the silica to the hafnia.", "check_against_measurements": "At this dose the method failed its check. With La, Al and Y, mean shifts from the blank were 0.37 V off, where predicting no shift gives 0.29, though the three came out in the measured order. From the stack with no layer, which wasn't the check's zero, they were 0.20 V off. The measured values were interpolated or scaled from other doses, and the other elements and quantities are unchecked at this one. No measured shift was compared for Tl.", "limits": "There is no silicon channel, gate metal or fixed charge, and the layer was put at the interface by hand. The potentials have no explicit long-range electrostatics. PET-MAD's energies favour large dipoles more than r²SCAN's do, so it probably exaggerates differences between layers. The slab's free faces can set its gap. The melt's height is fixed by an assumed volume for each oxide, which the added thickness mostly repeats.", "note": "This is one small glass. Its step scatters from glass to glass by 0.6 to 1.2 V, depending on the layer, so only the mean of many is a prediction. A state's shares are as the DFT code divides it among the atoms, and another division would give other shares.", "zero_of_the_shifts": "The blank only adds HfO₂ to HfO₂, which should shift nothing, yet its vacuum step lies 0.41 ± 0.05 V from that of the stack with no layer, for an unknown cause. So the zero of these shifts is unsure by about that much, and those from the blank were mostly more negative than the measured ones.", "threshold_shift_of_all_cells_V": {"mean": -1.462, "standard_error": 0.076, "cells": 119, "mean_from_the_stack_with_no_layer": -1.042}, "r2SCAN": {"vacuum_step_hafnia_less_silica_eV": -1.013, "slab_gap_eV": 2.519, "highest_filled_state_shares": {"O": 0.55, "Si": 0.03, "Hf": 0.02, "Tl": 0.41}, "lowest_empty_state_shares": {"O": 0.25, "Si": 0.01, "Hf": 0.02, "Tl": 0.72}, "threshold_shift_V": -0.239, "largest_force_left_eV_per_angstrom": 0.109, "dopants": {"Tl": {"effective_coordination_number": 3.22, "oxygen_bond_angstrom": 2.592, "share_of_its_oxygens_on_Si": 0.39, "share_of_its_oxygens_on_Hf": 0.68}}, "Si_O_Si_bridges": 45, "oxygens_on_one_Si": 6, "O_O_bonds": 0}, "structure_from_the_learned_potentials": {"cell_angstrom": [10.5, 10.5, 30.0], "elements": "O O O O Si O O Si Si Si O O Si O O O O Si Si O O O O O Si Si O Si O O O O O Si Si Si O Si Si Si Si O O O O O O Si O O O O O O O O O O Si Si Si O O Si O O Si O O O Si O O O Hf O O Hf O O O Hf O O Hf O Hf Hf O O O O Hf Hf Hf O O O Hf Hf O O O O O O O Hf Hf Hf Hf O O Hf Hf O O O O Hf O O Hf Hf O Hf O Hf O O O Hf O O O O O O Hf O O O O O O O Tl Tl O Tl Tl O Tl Tl Tl Tl O O Tl Tl Tl Tl", "tags": "010010111110011101101110100110101000000001110010011010100001000001101110212112121222212221121112211222222211111112221111121121121212121222221211111111111111111111", "positions_angstrom": [[6.782, 2.084, 7.285], [9.398, 8.255, 10.539], [2.41, 1.189, 8.082], [6.141, 0.869, 5.046], [2.087, 4.792, 10.662], [6.708, 7.78, 6.314], [5.278, 7.057, 12.112], [9.475, 0.978, 11.744], [9.947, 4.864, 9.509], [6.418, 8.108, 11.58], [1.525, 3.744, 11.731], [4.824, 8.987, 5.166], [7.979, 6.825, 6.732], [5.19, 1.569, 12.062], [5.03, 5.657, 9.938], [0.783, 5.566, 10.18], [10.348, 5.186, 7.967], [2.652, 0.399, 9.492], [8.386, 7.362, 9.63], [9.706, 1.882, 7.688], [2.082, 1.289, 10.712], [7.707, 7.941, 12.564], [8.69, 5.826, 9.962], [5.014, 4.557, 7.482], [5.347, 0.521, 10.918], [10.426, 5.354, 6.352], [1.465, 5.712, 5.9], [1.736, 2.172, 12.022], [2.031, 9.408, 9.193], [2.702, 5.34, 8.178], [9.606, 3.439, 10.037], [10.083, 3.88, 5.795], [0.34, 1.546, 12.501], [9.359, 0.531, 8.522], [7.016, 2.098, 5.672], [4.957, 0.007, 5.774], [5.346, 5.989, 5.224], [6.513, 0.741, 8.142], [1.21, 9.049, 7.806], [5.143, 7.518, 5.834], [9.977, 2.309, 6.141], [6.869, 7.737, 10.074], [9.389, 9.996, 12.464], [5.693, 4.641, 17.442], [9.336, 6.486, 5.856], [7.905, 10.429, 8.161], [4.101, 10.488, 10.02], [2.366, 6.455, 7.051], [0.948, 1.643, 5.806], [5.92, 9.627, 11.606], [6.268, 1.113, 9.686], [7.331, 5.355, 6.921], [10.324, 7.588, 13.009], [8.602, 1.874, 5.332], [3.278, 3.921, 9.88], [1.222, 7.476, 7.596], [6.362, 3.542, 5.272], [3.753, 7.246, 6.697], [2.174, 0.802, 6.486], [4.506, 5.762, 11.514], [5.979, 4.816, 6.202], [10.334, 9.829, 8.081], [5.356, 10.391, 7.371], [4.13, 4.898, 8.799], [1.809, 9.721, 6.458], [2.905, 6.067, 11.343], [3.546, 3.747, 13.743], [3.577, 0.885, 5.666], [9.567, 0.728, 10.127], [4.492, 4.539, 12.593], [9.244, 8.42, 12.17], [8.545, 7.534, 8.052], [7.592, 5.519, 23.128], [4.496, 4.514, 20.143], [2.34, 6.638, 23.425], [3.182, 9.352, 19.66], [0.255, 5.959, 15.838], [9.342, 1.387, 23.426], [1.02, 1.353, 18.936], [7.59, 8.046, 22.936], [2.874, 4.371, 17.621], [4.09, 4.055, 24.525], [4.082, 2.798, 22.942], [5.841, 8.011, 24.888], [2.34, 1.39, 23.426], [2.38, 4.726, 14.328], [5.843, 6.637, 23.42], [4.09, 9.304, 24.523], [2.343, 5.204, 24.954], [4.535, 3.502, 14.988], [4.305, 9.749, 17.33], [0.588, 8.045, 22.938], [7.595, 7.836, 20.751], [3.116, 8.181, 17.666], [4.298, 8.162, 20.806], [5.844, 5.203, 24.948], [0.589, 2.796, 22.943], [5.79, 1.606, 21.318], [7.461, 0.528, 20.604], [5.842, 1.388, 23.424], [9.342, 2.76, 24.896], [2.338, 8.012, 24.894], [5.841, 10.452, 24.951], [2.342, 10.454, 24.952], [4.09, 0.273, 23.132], [7.59, 2.795, 22.94], [5.986, 1.795, 16.657], [4.474, 2.925, 16.988], [8.515, 4.211, 21.279], [0.668, 2.347, 20.607], [2.796, 0.504, 18.346], [2.899, 1.592, 16.607], [7.214, 4.192, 19.938], [0.591, 9.3, 24.523], [7.592, 9.3, 24.521], [9.342, 10.45, 24.953], [2.43, 1.421, 21.32], [1.672, 9.514, 17.335], [6.053, 9.303, 20.673], [4.041, 2.646, 20.803], [8.964, 6.288, 21.29], [7.592, 0.27, 23.134], [2.126, 5.552, 16.18], [5.953, 5.566, 19.158], [9.34, 8.009, 24.891], [2.72, 5.444, 19.582], [2.66, 6.768, 21.161], [7.593, 4.053, 24.521], [5.846, 6.724, 21.269], [9.34, 5.203, 24.95], [4.311, 6.956, 19.038], [0.592, 4.052, 24.527], [7.297, 7.035, 18.95], [5.84, 2.763, 24.892], [4.126, 1.954, 18.928], [0.592, 0.269, 23.133], [0.593, 5.518, 23.134], [2.34, 2.762, 24.898], [9.343, 6.636, 23.421], [4.082, 8.047, 22.938], [3.363, 7.094, 15.99], [4.09, 5.521, 23.133], [9.195, 1.728, 21.289], [2.14, 3.768, 20.49], [7.603, 1.004, 18.809], [10.054, 3.968, 20.143], [6.702, 1.03, 13.819], [9.623, 5.859, 18.205], [8.7, 9.443, 20.628], [3.756, 10.486, 14.928], [10.154, 8.289, 15.594], [8.232, 1.836, 12.224], [6.748, 9.967, 17.072], [7.952, 2.856, 17.425], [7.276, 3.514, 10.82], [0.608, 8.737, 20.41], [2.839, 2.322, 13.231], [1.751, 6.634, 18.215], [10.017, 5.052, 13.514], [5.798, 5.968, 15.298], [2.007, 8.437, 12.029], [0.402, 1.298, 16.355]]}, "structure_after_r2SCAN": {"cell_angstrom": [10.5, 10.5, 30.0], "elements": "O O O O Si O O Si Si Si O O Si O O O O Si Si O O O O O Si Si O Si O O O O O Si Si Si O Si Si Si Si O O O O O O Si O O O O O O O O O O Si Si Si O O Si O O Si O O O Si O O O Hf O O Hf O O O Hf O O Hf O Hf Hf O O O O Hf Hf Hf O O O Hf Hf O O O O O O O Hf Hf Hf Hf O O Hf Hf O O O O Hf O O Hf Hf O Hf O Hf O O O Hf O O O O O O Hf O O O O O O O Tl Tl O Tl Tl O Tl Tl Tl Tl O O Tl Tl Tl Tl", "tags": "010010111110011101101110100110101000000001110010011010100001000001101110212112121222212221121112211222222211111112221111121121121212121222221211111111111111111111", "positions_angstrom": [[6.782, 2.084, 7.285], [9.406, 8.244, 10.522], [2.41, 1.189, 8.082], [6.141, 0.869, 5.046], [2.111, 4.732, 10.69], [6.708, 7.78, 6.314], [5.298, 7.012, 12.112], [9.498, 0.96, 11.747], [9.983, 4.846, 9.511], [6.431, 8.061, 11.565], [1.539, 3.673, 11.738], [4.824, 8.987, 5.166], [7.979, 6.825, 6.732], [5.295, 1.535, 12.085], [5.017, 5.678, 9.912], [0.827, 5.526, 10.186], [10.348, 5.186, 7.967], [2.666, 0.381, 9.474], [8.406, 7.336, 9.627], [9.706, 1.882, 7.688], [2.035, 1.266, 10.646], [7.724, 7.9, 12.544], [8.729, 5.806, 9.968], [5.014, 4.557, 7.482], [5.369, 0.498, 10.925], [10.426, 5.354, 6.352], [1.465, 5.712, 5.9], [1.759, 2.095, 11.996], [2.063, 9.388, 9.168], [2.702, 5.34, 8.178], [9.655, 3.414, 10.021], [10.083, 3.88, 5.795], [0.389, 1.447, 12.509], [9.359, 0.531, 8.522], [7.016, 2.098, 5.672], [4.957, 0.007, 5.774], [5.346, 5.989, 5.224], [6.513, 0.741, 8.142], [1.21, 9.049, 7.806], [5.143, 7.518, 5.834], [9.977, 2.309, 6.141], [6.883, 7.679, 10.064], [9.345, 9.976, 12.449], [6.002, 4.352, 17.228], [9.336, 6.486, 5.856], [7.905, 10.429, 8.161], [4.103, 10.496, 10.038], [2.366, 6.455, 7.051], [0.948, 1.643, 5.806], [5.922, 9.574, 11.56], [6.264, 1.107, 9.682], [7.331, 5.355, 6.921], [10.353, 7.57, 12.963], [8.602, 1.874, 5.332], [3.295, 3.893, 9.861], [1.222, 7.476, 7.596], [6.362, 3.542, 5.272], [3.753, 7.246, 6.697], [2.174, 0.802, 6.486], [4.541, 5.712, 11.504], [5.979, 4.816, 6.202], [10.334, 9.829, 8.081], [5.356, 10.391, 7.371], [4.13, 4.898, 8.799], [1.809, 9.721, 6.458], [2.93, 5.983, 11.407], [3.764, 3.513, 13.615], [3.577, 0.885, 5.666], [9.554, 0.718, 10.128], [4.622, 4.415, 12.479], [9.253, 8.398, 12.154], [8.545, 7.534, 8.052], [7.969, 5.203, 22.892], [4.852, 4.214, 19.931], [2.718, 6.322, 23.188], [3.553, 9.057, 19.455], [0.515, 5.802, 15.66], [9.72, 1.07, 23.19], [1.355, 1.072, 18.71], [7.967, 7.729, 22.7], [3.184, 4.09, 17.429], [4.468, 3.738, 24.288], [4.459, 2.482, 22.705], [6.218, 7.694, 24.651], [2.717, 1.073, 23.19], [2.633, 4.473, 14.27], [6.22, 6.32, 23.183], [4.467, 8.987, 24.286], [2.72, 4.888, 24.718], [4.826, 3.195, 14.78], [4.638, 9.471, 17.093], [0.965, 7.728, 22.702], [7.97, 7.518, 20.511], [3.473, 7.902, 17.479], [4.68, 7.854, 20.584], [6.221, 4.886, 24.712], [0.966, 2.479, 22.707], [6.162, 1.3, 21.086], [7.831, 0.21, 20.361], [6.219, 1.071, 23.188], [9.719, 2.443, 24.66], [2.715, 7.695, 24.658], [6.218, 10.135, 24.715], [2.719, 10.137, 24.716], [4.467, -0.044, 22.896], [7.967, 2.478, 22.704], [6.323, 1.552, 16.478], [4.774, 2.649, 16.777], [8.87, 3.892, 21.06], [1.027, 2.036, 20.392], [3.133, 0.219, 18.16], [3.219, 1.3, 16.413], [7.577, 3.903, 19.718], [0.968, 8.984, 24.287], [7.969, 8.983, 24.285], [9.719, 10.133, 24.716], [2.806, 1.108, 21.08], [2.011, 9.235, 17.146], [6.421, 8.994, 20.442], [4.412, 2.342, 20.576], [9.331, 5.983, 21.058], [7.969, -0.046, 22.898], [2.37, 5.337, 16.061], [6.3, 5.266, 18.931], [9.717, 7.692, 24.654], [3.072, 5.128, 19.382], [3.022, 6.467, 20.948], [7.97, 3.737, 24.285], [6.216, 6.41, 21.038], [9.717, 4.886, 24.714], [4.673, 6.662, 18.821], [0.969, 3.735, 24.291], [7.649, 6.729, 18.707], [6.217, 2.446, 24.656], [4.476, 1.663, 18.705], [0.969, -0.048, 22.897], [0.97, 5.201, 22.898], [2.717, 2.446, 24.662], [9.72, 6.32, 23.185], [4.46, 7.731, 22.702], [3.668, 6.813, 15.805], [4.467, 5.205, 22.897], [9.563, 1.398, 21.062], [2.502, 3.463, 20.291], [7.965, 0.716, 18.578], [10.413, 3.653, 19.943], [6.847, 0.828, 13.796], [9.955, 5.533, 18.051], [9.063, 9.121, 20.354], [3.909, 10.14, 14.736], [10.339, 8.118, 15.539], [8.312, 1.875, 12.261], [7.074, 9.715, 16.826], [8.282, 2.586, 17.192], [7.304, 3.488, 10.817], [0.977, 8.369, 20.148], [2.947, 2.153, 13.11], [2.092, 6.369, 18.047], [10.141, 4.978, 13.444], [6.035, 5.733, 15.102], [2.018, 8.39, 11.94], [0.694, 0.958, 16.173]]}, "run_times": ["melt and quench of 2 cells with the learned potential PET-MAD, 64 runs (162 atoms): 2,665 to 5,609 s each on 4 vCPUs (AMD EPYC, Intel Xeon).", "r²SCAN relaxation, 119 runs (162 atoms): 107 to 829 s each on 16 vCPUs (AMD EPYC, Intel Xeon).", "HSE06 single point, 4 runs (162 atoms): 426 to 900 s each on 16 vCPUs (AMD EPYC, Intel Xeon)."]}